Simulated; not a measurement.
{"formula": "CuFe2(P2O7)2", "space_group": "P2_1/c", "property": "a calculation that gave no result", "of": {"calculation": "magnetocrystalline anisotropy", "settings": {"functional": "r2SCAN", "self-consistent": false}}, "method": {"name": "magnetocrystalline anisotropy, for the crystal as relaxed in r²SCAN+U (U = 2.5 eV on Fe)", "program": "dft"}, "notes": ["The remaining notes are on the crystal's structure and ground state.", "r²SCAN+U can choose the wrong magnetic order, or give one to a crystal that really has none."], "caution": "The crystal's structure or ground state is in some doubt; see the notes after the results.", "structure": {"cell": {"a": 6.61, "b": 5.182, "c": 16.807, "beta": 111.15}, "sites": [["Cu", "2a", 0, 0, 0], ["Fe", "4e", 0.2168, 0.2455, 0.8801], ["P", "4e", 0.1143, 0.2485, 0.6678], ["P", "4e", 0.4507, 0.2237, 0.5949], ["O", "4e", 0.018, 0.5274, 0.8827], ["O", "4e", 0.0382, 0.5061, 0.6185], ["O", "4e", 0.1267, 0.223, 0.2579], ["O", "4e", 0.2588, 0.1989, 0.013], ["O", "4e", 0.3576, 0.2183, 0.6707], ["O", "4e", 0.3698, 0.5815, 0.3808], ["O", "4e", 0.4787, 0.0495, 0.4128]], "relaxed_in": "r²SCAN+U (U = 2.5 eV on Fe)", "starting_structure": "a measured one from the Crystallography Open Database"}, "ground_state": {"method": "r²SCAN+U", "program": "dft", "energy_above_hull_meV_per_atom": 0, "magnetic_order": "ferrimagnetic", "kind_of_order_is_decided_in_this_method": false}, "notes_on_the_results": {"notes": ["The anisotropy is not settled, since the spins' response to spin–orbit coupling comes out unstable. An unstable response may be the method's fault, or the calculated collinear order may be no minimum.", "The remaining notes are on the crystal's structure and ground state.", "The magnetic order is undecided, since the lowest states are too close to rank with confidence.", "The crystal has moments on Cu, which has no U, and in our tests on such compounds the gap in r²SCAN+U was typically a third of HSE06's."]}, "run_times": {"this_calculation": ["r²SCAN single point with force-theorem magnetic anisotropy, stopped by an error, 3 runs (42 atoms, 18 k-points, spin-polarised): 82 s to 2.2 min each on 16 vCPUs (AMD EPYC), summing to 5.1 min."]}}